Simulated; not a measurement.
{"formula": "MgB2C2", "space_group": "Cmce", "property": "point defect", "of": {"defect": "interstitial Mg"}, "method": {"name": "HSE06 supercell at one k-point, with the atoms held where r²SCAN left them after a search in PBEsol, and corrected for its size", "program": "VASP 6.6.1, with our DFT code for the band gap and the permittivities, our DFT code for the step to the valence-band top, and pydefect 0.10.1 for the correction", "known_error": "This sort of defect wasn't checked systematically, but donors' levels deeper than 0.1 eV were 0.3 eV from measured ones on average, and anion vacancies' 0.5 eV. Any check of this hybrid's levels against measurement, here or in the notes, used r²SCAN's step from the supercell's highest filled level to the valence-band top. None was repeated with the hybrid's own step, which is used here. That step is calculated in our DFT code, and is taken to be the same in VASP."}, "notes": ["Charges from +2 to 0 were calculated, in a supercell of 120 atoms whose images lie 10.3 Å apart. There, at one mean-value k-point, away from Γ, VASP relaxed six defect structures with PBEsol, and then, with r²SCAN, the best at each charge that the defect held. A relaxation stops, often at its first step in the second functional, once it is predicted to gain under 4 meV more in the first or 8 meV in the second, and that gain is counted. One that runs out of steps may have up to 50 meV left. The size correction (after Kumagai and Oba) uses a static permittivity of 9.4 to 14.5 by axis.", "Only its likeliest places were calculated, so a lower one may have been missed. Only the nearest neighbours are listed, so longer bonds may be left out.", "The remaining notes are on the crystal's structure and ground state.", "The gap in r²SCAN is typically 20 to 30% too narrow, by our tests."], "caution": "Some of these results are doubtful; see the notes after them.", "values": {"host_band_gap_eV": 1.89, "stable_charges": [2, 1, 0], "further_charges_may_be_stable": true, "transition_levels": [{"charges": "+2/+1", "above_valence_band_eV": null, "below_conduction_band_eV": null}, {"charges": "+1/0", "above_valence_band_eV": null, "below_conduction_band_eV": null}]}, "structure": {"cell": {"a": 10.881, "b": 9.429, "c": 7.413}, "sites": [["Mg", "8d", 0.1523, 0, 0], ["Mg", "8f", 0, 0.221, 0.4893], ["B", "8e", 0.25, 0.0941, 0.25], ["B", "8f", 0, 0.0883, 0.2242], ["B", "16g", 0.1278, 0.1592, 0.7448], ["C", "8e", 0.25, 0.4267, 0.25], ["C", "8f", 0, 0.0795, 0.7696], ["C", "16g", 0.1245, 0.1746, 0.2238]], "relaxed_in": "r²SCAN", "starting_structure": "a calculated one from the Materials Project"}, "ground_state": {"method": "r²SCAN", "program": "our DFT code", "energy_above_hull_meV_per_atom": 0, "magnetic_order": "none"}, "notes_on_the_results": {"notes": ["VASP then ran HSE06 on three of the defect's structures and on the perfect cell, with the atoms held. Those are the states that were stable in r²SCAN or might become so, and the hybrid hasn't tested any other charge. The valence-band top is the perfect cell's highest level, moved by HSE06's own step from its k-point to the true top, and the gap of 1.9 eV is HSE06's by our DFT code. The step from the perfect cell's highest filled level to the valence-band top is 0.09 eV, by two HSE06 runs in our DFT code on r²SCAN's structures: the perfect supercell at its one k-point, and the crystal's own cell on a k-mesh. Having only one k-point shifts that level, usually downwards through the exact exchange, and counting the step from it cancels that error.", "A carrier is widely spread in the hybrid. In so small a cell its exchange with itself and the size correction then make its level too deep, so that isn't settled.", "As the Fermi level rises through the gap, the defect's charge goes from +2 to +1, then 0. (+2/+1) isn't settled, and came out 1.47 eV above the valence-band top and 0.42 eV below the conduction-band bottom. (+1/0) isn't settled: at a charge of 0, a further electron may well be held like the one before it, but this method can't show by how much. It isn't known whether the defect can turn negative.", "Counting from the valence-band top, the study from r²SCAN's energies, in the same gap, has (+2/+1) at 1.55 eV; (+1/0) not settled.", "At a charge of +2, it has 6 C at 2.23 to 2.46 Å and 6 B at 2.38 to 2.42 Å. At a charge of +1, with one unpaired electron, it has 6 C at 2.25 to 2.46 Å and 6 B at 2.39 to 2.42 Å.", "In HSE06 some of the charge is in a band at a charge of 0, so that state is left out.", "At a charge of +1 a carrier has a wide orbital, which in so small a cell gains up to 0.11 eV too much by exchange with itself, so it may be bound that much less.", "These further numbers aren't settled. A state at a charge of 0 isn't counted, since some of the charge is in a band. If it is counted, then by HSE06's own states, at +2, +1 and 0, (+1/0) lies 0.14 eV below the conduction-band bottom. The energy of so spread an electron depends on the cell. At its one k-point, the perfect crystal's lowest empty level lies 0.27 eV above the conduction-band bottom, and the electron gains up to 0.11 eV by exchange with itself."]}, "run_times": {"this_property": ["Our DFT code, r²SCAN single point (40 atoms, 32 k-points): 12 s on 4 vCPUs (AMD EPYC).", "Our DFT code, HSE06 single point with band energies (40 atoms, 48 k-points, bands at 3 k-points): 4.1 min on 16 vCPUs (AMD EPYC).", "Our DFT code, r²SCAN single point with band energies (40 atoms, 48 k-points, bands at 4 k-points): 7 s on 16 vCPUs (AMD EPYC).", "Our DFT code, r²SCAN DFPT Γ-point phonons, permittivity and Born charges with their ground state (40 atoms, 72 k-points, further k-points of its own for the field's response): 3.1 min on 16 vCPUs (AMD EPYC).", "pydefect, finite-size charge corrections, 8 runs: 2 to 4 s each on 4 vCPUs, summing to 22 s.", "Our DFT code, HSE06 single point of the perfect supercell for the step to the valence-band top (120 atoms, 1 k-point): 35 s on 16 vCPUs (Intel Xeon).", "Our DFT code, HSE06 single point with band edges for the step to the valence-band top (40 atoms, 64 k-points): 70 s on 16 vCPUs (Intel Xeon).", "Its runs, timed or not, include those on the perfect crystal, and the semilocal search for the defect's structures."]}}